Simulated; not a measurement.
{"formula": "K3Sb4O10(BO3)", "space_group": "P-1", "property": "band gap", "method": {"name": "HSE06, without phonons or spin–orbit coupling, but for the values that name the coupling", "program": "dft", "known_error": "In our tests on 31 oxides and halides of Zn, Cd, Ga, In, Ge, Sn or Sb, HSE06's gap was nearly always narrower than the measured one, by 0.55 eV on average."}, "notes": ["HSE06's band edges were sought on its k-mesh, at points where the ground state's bands lie at or near their edges, and where its own levels pointed to a narrower gap. So a place that symmetry doesn't fix is usually taken from those bands, and is only rough.", "The change that spin–orbit coupling makes to the gap is from HSE06 made self-consistent with it.", "Coordinates of k are in the reciprocal axes of the conventional cell."], "structure": {"cell": {"a": 7.147, "b": 7.25, "c": 13.294, "alpha": 82.13, "beta": 79.99, "gamma": 62.93}, "sites": [["K", "2i", 0.1164, 0.0831, 0.0596], ["K", "2i", 0.2875, 0.2899, 0.8056], ["K", "2i", 0.3063, 0.2807, 0.5305], ["Sb", "2i", 0.1648, 0.7075, 0.2911], ["Sb", "2i", 0.1703, 0.2042, 0.2934], ["Sb", "2i", 0.3159, 0.8105, 0.7134], ["Sb", "2i", 0.4222, 0.4314, 0.1051], ["B", "2i", 0.1591, 0.7699, 0.5232], ["O", "2i", 0.0512, 0.1503, 0.4356], ["O", "2i", 0.0655, 0.4922, 0.3319], ["O", "2i", 0.0997, 0.7138, 0.7601], ["O", "2i", 0.1348, 0.1043, 0.6923], ["O", "2i", 0.1626, 0.6909, 0.14], ["O", "2i", 0.228, 0.6799, 0.4311], ["O", "2i", 0.2635, 0.2711, 0.15], ["O", "2i", 0.2712, 0.9164, 0.2534], ["O", "2i", 0.3224, 0.7493, 0.5729], ["O", "2i", 0.321, 0.8282, 0.8631], ["O", "2i", 0.4119, 0.4111, 0.9608], ["O", "2i", 0.4491, 0.1151, 0.34], ["O", "2i", 0.4651, 0.4846, 0.2492]], "relaxed_in": "r²SCAN", "starting_structure": "a measured one from the Crystallography Open Database"}, "values": {"band_gap_eV": 3.96, "gap_type": "indirect", "valence_top_at": "near k = (0.42, 0.17, 0.51)", "conduction_bottom_at": "Γ", "least_direct_gap_eV": 4.07, "least_direct_gap_at": "Γ", "band_gap_with_spin_orbit_eV": 3.97, "least_direct_gap_with_spin_orbit_eV": 4.08}, "ground_state": {"method": "r²SCAN", "program": "dft", "energy_above_hull_meV_per_atom": 0, "band_gap_eV": 2.88, "band_gap_with_spin_orbit_eV": 2.89, "magnetic_order": "none"}, "run_times": {"this_property": ["HSE06 single point with band energies, 2 runs (42 atoms): 24 s (12 k-points, bands at 1 k-point) and 46 s (18 k-points, bands at 7 k-points) on 32 vCPUs.", "HSE06+SOC single point with band energies (42 atoms, 12 k-points, bands at 1 k-point): 3.1 min on 32 vCPUs (AMD EPYC).", "Together these used 2.3 vCPU-hours."]}}